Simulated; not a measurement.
{"formula": "MnFe6P4", "space_group": "P-6m2", "property": "magnetocrystalline anisotropy and orbital moments", "method": {"name": "r²SCAN with spin–orbit coupling, in the projected form, by second variation, summed by tetrahedra, without the spins' canting", "program": "dft", "known_error": "On 20 ferromagnetic metals in our tests, given their measured structures and orders, it had the measured easy direction for 16 and the anisotropy constant within a factor of two for 10, but another order can reverse its sign. r²SCAN has no unique form for spins that can tilt. On 60 random magnets with small cells, in the DFT code but with smearing, older PAW data and coarser k-meshes, the spin–orbit part in its multicollinear form, which we trust less, differed from the projected form's by a median of 21%, and had the other sign for 6."}, "notes": ["The anisotropy field is 2K/M, the magnetic hardness is √(K/μ₀M²), and the bound on the energy product is for a coercivity as large as that field.", "The anisotropy is for 0 K, and includes the dipolar energy. We haven't tested the orbital moments against measurements.", "An element's sites are numbered as they come in the structure.", "The remaining notes are on the crystal's structure and ground state.", "r²SCAN puts the magnetic metals Cr, Fe and Co too low in energy beside many of their compounds, so one that has been made can seem unstable, most of all where that element is among its competing phases.", "r²SCAN can give a metal moments that are too large, or that the real one lacks, and can choose the wrong order."], "structure": {"cell": {"a": 6.811, "c": 3.134}, "sites": [["Mn", "1a", 0, 0, 0], ["Fe", "3j", 0.5363, 0.4637, 0], ["Fe", "3k", 0.1946, 0.8054, 0.5], ["P", "1c", "1/3", "2/3", 0], ["P", "3k", 0.8234, 0.1766, 0.5]], "relaxed_in": "r²SCAN", "starting_structure": "a calculated one from the Alexandria database"}, "values": {"anisotropy_constant_MJ_per_m3": 0.84, "anisotropy_energy_meV_per_magnetic_atom": 0.094, "easy_axis": "c", "direction_is_clear_of_the_k_point_error": true, "anisotropy_field_T": 1.7, "magnetic_hardness_parameter": 0.84, "bound_on_the_energy_product_kJ_per_m3": 294, "spin_magnetisation_T": 1.22, "orbital_moments_μB": {"spins along c": {"Mn": 0.01, "Fe1": 0.05, "Fe2": 0.019}, "spins along a": {"Mn": 0.015, "Fe1": 0.04, "Fe2": 0.029}}}, "ground_state": {"method": "r²SCAN", "program": "dft", "energy_above_hull_meV_per_atom": 58, "magnetic_order": "ferromagnetic"}, "notes_on_the_results": {"notes": ["Spin–orbit coupling is added to the collinear state by second variation. In r²SCAN the spin moments within atomic spheres are Mn 3.69, Fe1 1.99, Fe2 1.36, P1 −0.06, P2 −0.08 μB. The magnetic atoms are taken to be those of Mn, Fe1 and Fe2.", "The easy axis is c. Spins at right angles to it, along a, cost 0.094 meV per magnetic atom more, so K = 0.84 MJ/m³, to within about 0.06 from the k-points and how they are summed.", "In meV per magnetic atom, the energy along a less that along c is made of +0.079 from spin–orbit coupling in second variation with smearing, +0.014 from removing the smearing and +0.001 from the dipolar fields between the atoms (without a sample's shape). Half the change in each element's spin–orbit energy is Mn +0.013, Fe +0.071, P −0.004. That splits what two elements cause together equally between them, and would add up to the first part if second order were exact.", "Orbital moments are means over a site's atoms, projected on orthogonalised (Löwdin) atomic orbitals, in second variation, and positive where parallel to the atom's spin.", "The dipolar part is summed over the spin density of the run without spin–orbit coupling. It leaves out each atom's field on itself, taking an atom to be all the points that lie nearest to it.", "In its projected form, r²SCAN sees the spin density only along the direction that is being tested, so a tilt of the spins away from that direction has no exchange field. Symmetry lets the spins cant when they lie along some of these directions. The projected form leaves out the energy of that canting, which can exceed the whole anisotropy, and reverse its sign.", "The finest k-mesh has 11,664 points. The directions' energies are summed on it by tetrahedra, which have no smearing but converge more slowly with the k-mesh. The density, the spin and orbital moments and the elements' shares have a Gaussian smearing of 0.1 eV. The PAW data and the cutoff, of 561 eV, are the defaults of the DFT code."]}, "run_times": {"this_property": ["r²SCAN single point (11 atoms, 432 k-points, spin-polarised): 59 s on 4 vCPUs (Intel Xeon).", "NumPy and SciPy, dipolar sum over the spin density: 8 s on 4 vCPUs (Intel Xeon).", "r²SCAN single point with force-theorem magnetic anisotropy, continued from the converged state, 2 runs (11 atoms, 432 k-points, spin-polarised): 7.3 min (3,456-point k-mesh for the non-self-consistent bands) and 13 min (11,664-point k-mesh for the non-self-consistent bands) on 4 vCPUs (Intel Xeon).", "Together these used 84 vCPU-minutes."]}}